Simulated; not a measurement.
{"layers_of": "vtms", "formula": "SiC5H12", "series": "Only the coverage changes.", "abbreviations": {"vtms": "vinyltrimethylsilane, SiC5H12"}, "face": "η₂-CuAl(001)", "about": "Part of a network of reactions for the thermal atomic layer deposition of CuAl on itself. The slab was cut from the crystal at rev-vdW-DF2's lattice (a = 12.064, b = 4.085, c = 6.914 Å), and is 11.3 Å thick, with its lowest 70% of atoms held and Al and Cu outermost. That cell is monoclinic, with β = 124.9°. In rev-vdW-DF2 it had the lowest surface energy of 43 endings of 6 low-index faces that aren't polar, each in its smallest cell, at chemical potentials midway between those of the film's equilibria with its two neighbouring solids. In rev-vdW-DF2's tests of this slab with Cl, CO and an adatom, a finer k-mesh than the energies' moved an energy of adsorption by up to 0.02 eV (1.6%), a wider cell (where the site was the same) by 0.01 eV (1.1%), and more held layers by 0.05 eV (3.6%), where the percentages are of those energies' mean size. The film is taken to be this form of the crystal, though it may grow in another, or be amorphous.", "method": "Plane-wave PAW DFT in our DFT code. rev-vdW-DF2 made the structures and vibrations, from starts that learned potentials proposed, and r²SCAN+rVV10, optB88-vdW and RPBE are single points on those structures. optB88-vdW is close kin to rev-vdW-DF2, so their agreement shows little. RPBE has no dispersion, so it binds large fragments too weakly, to the slab and to each other. A star marks what is adsorbed. Energies are electronic, with no zero-point energy unless they say so. PET-MAD ran with D3 dispersion. The slab is Al72Cu66, with its lowest 96 atoms held, in a cell of 1.48 nm² by 30 Å, with a dipole correction. Its k-mesh is 2×2 shifted for structures and 3×3 shifted for energies, which are extrapolated from a Gaussian smearing of 0.2 eV. Each energy had a search for lower electronic states. rev-vdW-DF2's also tested for a magnet, and the other methods have spin only where it found one. Each layer is the lowest that was found with every copy whole and touching the slab, and with no atom of the slab over about 1.8 Å from its site. It has to repeat with the cell, so an order that doesn't fit is missed. Copies may not come within bonding distance, of about 1.25 single bonds, except by metal, Si or B atoms, or as bare P. Nothing here tests a layer against breaking up, or against a compound of the film. The cell holds only a few copies, and some counts can't pack evenly in it. So where the binding jumps, and by how much, depends on the cell as well as on the ligand. ", "known_errors": ["Against 9 binding energies of H, O and small molecules on Ru, Rh and Ir, derived from measurements, the mean absolute error was 0.33 eV (29% of the mean size) in rev-vdW-DF2, 0.49 (43%) in r²SCAN+rVV10, 0.33 (29%) in optB88-vdW and 0.29 (25%) in RPBE. In rev-vdW-DF2, all of them were too strong. RPBE's error is mostly that of NH₃ and two alkanes, which it binds too weakly or not at all. In rev-vdW-DF2, 7 differences between them of over 0.2 eV (0.61 on average) were 25% off, and 100% had the right sign. So rev-vdW-DF2 missed our pass mark (0.2 eV and 25%, with differences under 50% off and 85% right in sign). Trends between faces are barely tested. No measured case had a halogen, a precursor or a large ligand, or was on Mo or a compound.", "Against the 7 densest layers seen in vacuum on Ru and Rh, the mean absolute error was 0.10 of a layer (17% of the mean size) in rev-vdW-DF2, 0.14 (23%) in r²SCAN+rVV10, 0.10 (17%) in optB88-vdW and 0.08 (14%) in RPBE. Ours end where one more molecule binds by under 30 kT, partly at assumed temperatures, and Cl's and Br's were 56% and 31% too dense in rev-vdW-DF2, though slow sticking may limit the measured ones. Against 2 measured falls of binding with coverage on Ru, the mean absolute error was 0.18 eV (41% of the mean size) in rev-vdW-DF2, 0.15 (34%) in r²SCAN+rVV10, 0.18 (40%) in optB88-vdW and 0.07 (16%) in RPBE. So rev-vdW-DF2 met our pass mark (20% in the layers, and 0.2 eV and 50% in the falls). No measured case was of a large ligand, or on Mo or a compound.", "For 42 random fragments and faces, a search twice as long from another seed differed by 0.010 eV a copy on average over 216 counts (4% of their mean change with coverage), and 0.24 at worst, where no atom of the slab had moved by over 0.8 Å. Where one had, it was 0.037 eV a copy on average over 69 counts (11% of their mean change with coverage), and 0.23 at worst.", "In 54 random cases with no spin in the narrower cells, VASP's r²SCAN+rVV10 gave the changes in a copy's mean energy with coverage within 0.011 eV of this program's on average (2.4% of their mean size), and 0.05 eV at worst."], "search": "At each count the learned potential PET-MAD began 48 to 96 relaxations, of ordered and random arrangements and of changes to the lowest. Another learned potential also ranked the lowest, with short anneals. DFT relaxed up to 5 of each count, and a lower one may exist.", "reaction": "vtms(g) → vtms*", "how_to_read": "A further copy's energy is the mean for those added since the row before. Structures have z from the clean slab's highest atom, and leave out H. Distances between copies leave out H.", "clean_face_in_rev-vdW-DF2": {"sides_Å": [[12.74, 0.0], [-3.93, 11.61]], "repeats_of_its_smallest_cell": 6, "work_function_eV": 4.1, "highest_atoms_Å": "Cu 5.43 1.84 -1.24; Cu 4.12 5.71 -1.24; Cu 11.80 1.84 -1.24; Cu 2.81 9.58 -1.24; Cu 10.49 5.71 -1.24; Cu 9.18 9.58 -1.24; Cu 1.22 0.41 -1.15; Cu -0.09 4.28 -1.15; Cu 7.58 0.41 -1.15; Cu -1.40 8.15 -1.15; Cu 6.27 4.28 -1.15; Cu 4.96 8.15 -1.15; Al 1.36 11.24 -0.17; Al 3.98 3.50 -0.17; Al 7.73 11.24 -0.17; Al 2.67 7.37 -0.17; Al 10.35 3.51 -0.17; Al 9.05 7.38 -0.16; Cu 3.32 1.12 -0.03; Cu 2.01 4.99 -0.03; Cu 9.69 1.12 -0.03; Cu 0.70 8.86 -0.03; Cu 8.38 5.00 -0.03; Cu 7.07 8.86 -0.03; Al -1.30 10.34 0.00; Al 1.32 2.60 0.00; Al 5.07 10.34 0.00; Al 0.01 6.47 0.00; Al 7.69 2.60 0.00; Al 6.38 6.47 0.00"}, "layers": [{"copies": 1, "per_nm²": 0.7, "each_further_copy_eV": {"rev-vdW-DF2": -1.63, "r²SCAN+rVV10": -1.64, "optB88-vdW": -1.78, "RPBE": -0.63, "range": "1.15 eV, 81% of their mean size (0.15 eV without RPBE)", "signs": "agree"}, "in_rev-vdW-DF2": {"copies_by_their_bonds": {"C to 1 Al (×2)": 1}, "bonds_to_the_slab_Å": {"C–Al": "2.03"}, "mean_bader_charge_e": -1.35, "work_function_eV": 4.24, "largest_move_of_a_slab_atom_Å": 0.55, "structure_Å": "C 13.09 1.85 2.06; C 12.74 0.35 2.07; Si 11.79 -0.18 3.61; C 10.09 0.64 3.68; C 11.59 -2.06 3.61; C 12.75 0.31 5.15"}}, {"copies": 2, "per_nm²": 1.4, "each_further_copy_eV": {"rev-vdW-DF2": -1.64, "r²SCAN+rVV10": -1.62, "optB88-vdW": -1.85, "RPBE": -0.39, "range": "1.46 eV, 106% of their mean size (0.23 eV without RPBE)", "signs": "agree"}, "mean_of_all_copies_eV": {"rev-vdW-DF2": -1.63, "r²SCAN+rVV10": -1.63, "optB88-vdW": -1.81, "RPBE": -0.51}, "in_rev-vdW-DF2": {"copies_by_their_bonds": {"C to 1 Al (×2)": 2}, "bonds_to_the_slab_Å": {"C–Al": "2.02 to 2.03"}, "to_the_nearest_other_copy_Å": "3.82", "mean_bader_charge_e": -1.33, "work_function_eV": 4.34, "largest_move_of_a_slab_atom_Å": 0.54, "structure_Å": "C 13.10 1.85 2.04; C 12.71 0.36 2.06; Si 11.68 -0.08 3.58; C 10.09 0.93 3.59; C 11.27 -1.92 3.59; C 12.64 0.31 5.16; C 2.79 13.46 2.04; C 2.43 11.96 2.05; Si 1.44 11.46 3.58; C -0.20 12.39 3.63; C 1.12 9.60 3.57; C 2.41 11.87 5.15"}}, {"copies": 3, "per_nm²": 2.0, "each_further_copy_eV": {"rev-vdW-DF2": -1.43, "r²SCAN+rVV10": -1.41, "optB88-vdW": -1.67, "RPBE": -0.19, "range": "1.48 eV, 126% of their mean size (0.26 eV without RPBE)", "signs": "agree"}, "mean_of_all_copies_eV": {"rev-vdW-DF2": -1.56, "r²SCAN+rVV10": -1.56, "optB88-vdW": -1.76, "RPBE": -0.4}, "in_rev-vdW-DF2": {"copies_by_their_bonds": {"C to 1 Al (×2)": 3}, "bonds_to_the_slab_Å": {"C–Al": "2.02 to 2.03"}, "to_the_nearest_other_copy_Å": "3.71 to 3.83", "mean_bader_charge_e": -1.32, "work_function_eV": 4.37, "largest_move_of_a_slab_atom_Å": 0.54, "structure_Å": "C 6.48 2.67 2.04; C 5.25 3.60 2.05; Si 4.18 3.34 3.58; C 2.78 4.60 3.63; C 3.47 1.59 3.60; C 5.24 3.56 5.13; C 10.79 9.42 2.10; C 9.78 8.25 2.10; Si 10.10 6.98 3.45; C 8.70 5.71 3.52; C 11.72 6.05 3.13; C 10.23 7.84 5.12; C 3.64 8.17 2.05; C 3.99 9.67 2.06; Si 4.84 10.21 3.66; C 6.55 9.44 3.78; C 5.02 12.08 3.73; C 3.80 9.65 5.14"}}, {"copies": 4, "per_nm²": 2.7, "each_further_copy_eV": {"rev-vdW-DF2": -0.91, "r²SCAN+rVV10": -0.84, "optB88-vdW": -1.21, "RPBE": 1.03, "range": "2.24 eV, 225% of their mean size (0.37 eV without RPBE)", "signs": "differ, but only by RPBE's"}, "mean_of_all_copies_eV": {"rev-vdW-DF2": -1.4, "r²SCAN+rVV10": -1.38, "optB88-vdW": -1.63, "RPBE": -0.05}, "in_rev-vdW-DF2": {"copies_by_their_bonds": {"C to 1 Al (×2)": 4}, "bonds_to_the_slab_Å": {"C–Al": "2.02 to 2.06"}, "to_the_nearest_other_copy_Å": "3.49 to 3.62", "mean_bader_charge_e": -1.31, "work_function_eV": 4.44, "largest_move_of_a_slab_atom_Å": 0.63, "structure_Å": "C 11.68 6.46 2.03; C 10.35 7.24 2.15; Si 9.41 6.53 3.63; C 10.57 6.43 5.12; C 7.92 7.56 4.12; C 8.79 4.79 3.26; C 5.20 5.96 1.98; C 4.84 4.48 2.11; Si 3.73 4.18 3.60; C 2.06 5.04 3.41; C 3.45 2.33 3.85; C 4.56 4.86 5.15; C 13.00 2.00 1.95; C 12.67 0.50 2.08; Si 11.74 0.16 3.70; C 11.01 1.74 4.42; C 10.26 -1.00 3.49; C 13.00 -0.53 4.92; C 3.01 13.14 2.08; C 2.68 11.65 1.92; Si 2.12 10.69 3.47; C 0.26 10.37 3.58; C 2.91 8.98 3.39; C 2.71 11.57 5.03"}}, {"copies": 5, "per_nm²": 3.4, "mean_of_all_copies_eV": {"rev-vdW-DF2": -0.78, "r²SCAN+rVV10": -0.81, "optB88-vdW": -0.98, "RPBE": 0.87}, "in_rev-vdW-DF2": {"copies_by_their_bonds": {"C to 1 Al (×2)": 4, "C to 1 Al; C to 1 Cu": 1}, "bonds_to_the_slab_Å": {"C–Al": "2.01 to 2.06", "C–Cu": "2.06"}, "to_the_nearest_other_copy_Å": "3.12 to 3.23", "mean_bader_charge_e": -1.22, "work_function_eV": 4.37, "largest_move_of_a_slab_atom_Å": 1.09, "structure_Å": "C 12.87 2.03 1.95; C 12.69 0.52 2.02; Si 11.77 -0.11 3.54; C 9.95 0.11 3.19; C 11.98 -1.94 3.87; C 12.23 0.73 5.17; C 4.65 4.28 2.04; C 4.89 5.79 2.11; Si 5.43 6.61 3.72; C 7.28 6.42 4.01; C 4.91 8.41 3.47; C 4.51 6.00 5.26; C -2.21 8.12 2.13; C -1.90 9.61 2.10; Si -0.72 10.28 3.41; C 1.01 9.64 3.01; C -0.69 12.17 3.43; C -1.22 9.80 5.17; C 1.51 5.03 1.91; C 0.09 5.48 2.22; Si -0.01 5.68 4.12; C 1.06 7.04 4.86; C -1.76 5.81 4.80; C 0.72 4.12 4.89; C 9.49 3.84 1.93; C 7.99 3.44 2.06; Si 7.51 2.46 3.65; C 8.92 2.53 4.91; C 6.09 3.02 4.77; C 6.90 0.76 3.12"}}, {"copies": 6, "per_nm²": 4.1, "mean_of_all_copies_eV": {"rev-vdW-DF2": -0.04, "r²SCAN+rVV10": -0.1, "optB88-vdW": -0.21, "RPBE": 1.83}, "in_rev-vdW-DF2": {"copies_by_their_bonds": {"C to 1 Al; C to 1 Al and 1 Cu": 2, "C to 1 Al (×2)": 2, "C to 1 Al (×2); Si to 1 Al": 1, "C to 1 Al; C to 1 Cu": 1}, "bonds_to_the_slab_Å": {"C–Al": "2.02 to 2.38", "C–Cu": "2.05 to 2.13", "Si–Al": "3.05"}, "to_the_nearest_other_copy_Å": "3.05 to 3.13", "mean_bader_charge_e": -1.12, "work_function_eV": 4.33, "largest_move_of_a_slab_atom_Å": 0.78, "structure_Å": "C 7.67 8.11 1.82; C 9.12 8.07 2.28; Si 9.26 7.58 4.14; C 9.68 5.80 4.59; C 10.39 8.66 5.20; C 7.62 7.94 4.97; C 2.29 1.18 1.97; C 1.11 2.02 2.43; Si 0.81 2.19 4.35; C -0.89 2.89 4.74; C 0.79 0.45 5.09; C 1.89 3.08 5.64; C 6.28 1.99 1.88; C 6.10 0.47 2.10; Si 5.62 -0.09 3.88; C 3.81 -0.10 4.37; C 6.24 -1.82 4.33; C 6.32 1.00 5.27; C -1.46 4.29 1.98; C -1.02 5.74 2.05; Si 0.19 6.52 3.26; C 1.87 5.77 2.97; C -0.01 8.34 2.77; C 0.14 6.42 5.16; C 7.74 4.95 1.89; C 6.24 5.25 2.06; Si 5.50 5.05 3.83; C 4.69 6.39 4.92; C 4.19 3.74 3.53; C 6.74 4.35 5.07; C 4.25 8.23 2.04; C 4.60 9.73 2.05; Si 5.64 10.74 3.31; C 7.50 10.91 3.02; C 5.22 12.58 3.17; C 5.47 10.42 5.18"}}], "denser_layers": "The search stopped once further copies bound over 3.5 eV more weakly than a lone one on PET-MAD. Beyond 4 in the cell further copies are unbound against vtms(g) in every method, so those rows are forced packings. A real layer may saturate well before that, or take up more by rebuilding the face further.", "whether_the_methods_agree_on_further_copies": {"margin_eV": 0.05, "on_each_member's_sign": {"agree": 3, "disagree": 1}, "on_each_pair's_order": {"agree": 5, "disagree": 1}}, "doubts": ["Some of these results are doubtful; see the notes after them."], "notes_on_the_results": {"doubts": ["With 5 in the cell, atoms of the slab move by up to 1.1 Å, which the listed structures don't show. So those energies include a lifting of atoms or a rebuilding of the face, which wasn't searched for itself. They can lie several eV a cell above the lowest, so no further copy's energy is listed between such a row and the next."]}, "run_times": ["a search for a fragment's layers with the learned potential PET-MAD (246 atoms): 5,436 s on 16 vCPUs (AMD EPYC).", "anneals by molecular dynamics, and relaxations with a learned potential, and not DFT, 6 runs (156 to 246 atoms): 113 to 154 s each on one shared H100.", "relaxations with a learned potential, and not DFT, 6 runs (156 to 246 atoms): 2 to 3 s each on one shared H100.", "rev-vdW-DF2 relaxation of a slab in our DFT code, 27 runs (138 to 246 atoms): 83 to 1,809 s each on 16 vCPUs (AMD EPYC, Intel Xeon).", "rev-vdW-DF2 single point on a slab in our DFT code, with a search for lower electronic states, 4 runs (138 to 192 atoms): 58 to 906 s each on 16 vCPUs (AMD EPYC, Intel Xeon).", "r²SCAN+rVV10 single point on a slab in our DFT code, with a search for lower electronic states, 4 runs (138 to 192 atoms): 311 to 1,215 s each on 16 vCPUs (AMD EPYC, Intel Xeon).", "optB88-vdW single point on a slab in our DFT code, with a search for lower electronic states, 4 runs (138 to 192 atoms): 100 to 543 s each on 16 vCPUs (AMD EPYC, Intel Xeon).", "RPBE single point on a slab in our DFT code, with a search for lower electronic states, 4 runs (138 to 192 atoms): 90 to 171 s each on 16 vCPUs (AMD EPYC, Intel Xeon).", "a run of our DFT code that needed more memory (174 atoms): 925 s on 16 vCPUs (Intel Xeon).", "rev-vdW-DF2 single point on a slab in our DFT code, with a search for lower electronic states, 4 runs (174 to 246 atoms): 342 to 1,416 s each on 32 vCPUs (AMD EPYC, Intel Xeon).", "r²SCAN+rVV10 single point on a slab in our DFT code, with a search for lower electronic states, 3 runs (210 to 246 atoms): 272 to 829 s each on 32 vCPUs (AMD EPYC, Intel Xeon).", "optB88-vdW single point on a slab in our DFT code, with a search for lower electronic states, 3 runs (210 to 246 atoms): 73 to 81 s each on 32 vCPUs (AMD EPYC).", "RPBE single point on a slab in our DFT code, with a search for lower electronic states, 3 runs (210 to 246 atoms): 88 to 204 s each on 32 vCPUs (AMD EPYC, Intel Xeon)."]}